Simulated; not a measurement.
{"formula": "La7CoBr12", "space_group": "R-3", "property": "Bader charges", "method": {"name": "r²SCAN+rVV10, with Bader's analysis of the density", "program": "our DFT code", "known_error": "In our tests on over 100 crystals, our DFT code's and VASP's mean charges of an element differed by 0.01 e in the median, and by about 0.3 e at most, in perchlorates, where our DFT code's match a calculation with all the electrons."}, "notes": ["Sites are numbered by element in the order of the structure's list, and are given only where an element's atoms differ by 0.05 e or more.", "A range is over the atoms of one site, which the magnetic order or its distortion makes unlike.", "A Bader charge is not an oxidation state: in a salt it's usually smaller, and in an alloy it also counts how the atoms share the space.", "Our own script averages the atoms' charges, and gives any maximum of the density on a bond between two like atoms of a non-metal or metalloid to those atoms.", "The remaining notes are on the crystal's structure and ground state.", "Without a U, the gap in r²SCAN+rVV10 of a compound with moments on an open d shell can be several times too narrow.", "r²SCAN+rVV10 can choose the wrong magnetic order, or give one to a crystal that really has none."], "caution": "The crystal's structure or ground state is in some doubt; see the notes after the results.", "values": {"mean_charges_e": {"La": 1.57, "Co": -2.13, "Br": -0.74}, "charges_of_unlike_sites_e": {"La1": 1.55, "La2": {"from": 1.54, "to": 1.63}}, "mean_basin_volumes_Å3": {"La": 24.2, "Co": 29.4, "Br": 39.8}}, "structure": {"cell": {"a": 15.274, "c": 10.161}, "sites": [["La", "3a", 0, 0, 0], ["La", "18f", 0.0421, 0.1629, 0.3375], ["Co", "3b", 0, 0, 0.5], ["Br", "18f", 0.0259, 0.5883, 0.1615], ["Br", "18f", 0.05, 0.1912, 0.849]], "relaxed_in": "r²SCAN+rVV10", "starting_structure": "a calculated one from the Alexandria database"}, "ground_state": {"method": "r²SCAN+rVV10", "program": "our DFT code", "energy_above_hull_meV_per_atom": 28, "magnetic_order": "antiferromagnetic", "kind_of_order_is_decided_in_this_method": false}, "notes_on_the_results": {"notes": ["The remaining notes are on the crystal's structure and ground state.", "A distortion to a lower symmetry strains the crystal by up to 1.2% and shifts atoms by up to 0.08 Å, which is averaged out in the structure that is given."]}, "run_times": {"this_property": ["Our DFT code, r²SCAN+rVV10 single point with Bader charges (40 atoms, 32 k-points, spin-polarised): 3.8 min on 16 vCPUs (AMD EPYC)."]}}